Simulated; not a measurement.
{"formula": "Mg4Ag2In5", "space_group": "P2/m", "property": "electric field gradients and quadrupole couplings", "method": {"name": "r²SCAN", "program": "dft", "known_error": "In our tests on 74 crystals, 83 quadrupole couplings of various elements lay typically 10% from the measured ones, and within 25% four times in five, though small ones can be far off."}, "notes": ["The gradients are for atoms at rest. Vzz is the tensor's principal value of largest size. A coupling is the size of eQVzz/h, for the isotope's tabulated quadrupole moment Q (Stone, IAEA, INDC(NDS)-0833, 2021). A site's number counts its element's sites in the structure's order.", "Spin–orbit coupling is left out, which can move the gradients at and beside In. In our tests it moved some heavy elements' by next to nothing, and Bi's in Bi₂Se₃ by over half."], "caution": "Some of these results are doubtful; see the notes after them.", "values": {"sites": {"Mg1": {"Vzz_1e21_V_per_m2": 0.89, "asymmetry": 0.05, "isotope": "25Mg", "quadrupole_coupling_size_MHz": 4.3, "highest_NQR_line_MHz": 1.29}, "Mg2": {"Vzz_1e21_V_per_m2": 0.64, "asymmetry": 0.23, "isotope": "25Mg", "quadrupole_coupling_size_MHz": 3.1, "highest_NQR_line_MHz": 0.921}, "Ag": {"Vzz_1e21_V_per_m2": 5.19, "asymmetry": 0.58}, "In1": {"Vzz_1e21_V_per_m2": -6.65, "asymmetry": 0.71, "Vzz_axis": "at 33° to its shortest bond (to Mg)", "isotope": "115In", "quadrupole_coupling_size_MHz": 124, "highest_NQR_line_MHz": 19.8}, "In2": {"Vzz_1e21_V_per_m2": -6.39, "asymmetry": 0.56, "Vzz_axis": "at 18° to its shortest bond (to Ag)", "isotope": "115In", "quadrupole_coupling_size_MHz": 119, "highest_NQR_line_MHz": 19.4}, "In3": {"Vzz_1e21_V_per_m2": -7.88, "asymmetry": 0.33, "Vzz_axis": "towards a neighbouring Ag", "isotope": "115In", "quadrupole_coupling_size_MHz": 147, "highest_NQR_line_MHz": 24.3}}}, "structure": {"cell": {"a": 7.763, "b": 3.23, "c": 9.59, "beta": 92.75}, "sites": [["Mg", "2m", 0.2714, 0, 0.577], ["Mg", "2m", 0.2986, 0, 0.1348], ["Ag", "2n", 0.4179, 0.5, 0.3655], ["In", "1b", 0, 0.5, 0], ["In", "2n", 0.043, 0.5, 0.329], ["In", "2n", 0.352, 0.5, 0.8615]], "relaxed_in": "r²SCAN", "starting_structure": "a calculated one from the Alexandria database"}, "ground_state": {"method": "r²SCAN", "program": "dft", "energy_above_hull_meV_per_atom": 0, "magnetic_order": "none"}, "notes_on_the_results": {"notes": ["By Löwdin's projections, In1's p orbital along the axis of Vzz holds 0.95 electrons, and the two across it 0.69 each on average; In2's p orbital along the axis of Vzz holds 1.03 electrons, and the two across it 0.76 each on average; In3's p orbital along the axis of Vzz holds 1.02 electrons, and the two across it 0.79 each on average. These counts move charge from anions to cations, so they compare only between sites with like neighbours, and to about 0.03 electron. In our tests such counts followed large changes of a gradient, but not always those of about 10%.", "At Mg1, Mg2 and Ag, a coarser mesh of k-points may change the gradient by up to a quarter, or by 0.04 × 10²¹ V/m² where it is small."]}, "run_times": {"this_property": ["r²SCAN single point with electric field gradients, 2 runs (11 atoms): 10 s (360 k-points) and 25 s (780 k-points) on 16 vCPUs (AMD EPYC).", "r²SCAN single point (11 atoms, 360 k-points): 19 s on 16 vCPUs (AMD EPYC).", "Together these used 14 vCPU-minutes."]}}